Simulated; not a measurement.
{"formula": "SrAg2SeS", "space_group": "I4cm", "property": "spin–orbit splittings at the band edges", "method": {"name": "r²SCAN with spin–orbit coupling", "program": "dft", "known_error": "In our tests on 11 semiconductors with no atom heavier than tellurium, r²SCAN's split-off energies were typically 5% under the measured ones (in Carrier and Wei, arXiv:cond-mat/0403409), while its gaps are usually too narrow, and its spin splittings have had only one test against measurement (Sakano et al., arXiv:1205.3005)."}, "notes": ["The bands, and so the gap, were made self-consistent with spin–orbit coupling, with no atom moved.", "The remaining notes are on the crystal's structure and ground state.", "r²SCAN+rVV10 puts Cu's and Ag's filled d levels too high, so such a compound's gap is typically 0.6 to 1.1 eV too narrow, and can close."], "values": {"r²SCAN_gap_without_the_coupling_eV": 1.29, "r²SCAN_gap_with_the_coupling_eV": 1.27, "valence_top_at": "Γ", "conduction_bottom_at": "Γ", "valence_spin_splitting_meV": 0, "valence_spin_splitting_coefficient_α_eV_Å": 0.12, "conduction_spin_splitting_meV": 0, "conduction_spin_splitting_coefficient_α_eV_Å": 0.14}, "structure": {"cell": {"a": 6.038, "c": 13.814}, "sites": [["Ag", "8c", 0.1653, 0.6653, 0], ["Sr", "4a", 0, 0, 0.189], ["Se", "4a", 0, 0, 0.4047], ["S", "4b", 0.5, 0, 0.1577]], "relaxed_in": "r²SCAN+rVV10", "starting_structure": "a calculated one from the Alexandria database"}, "ground_state": {"method": "r²SCAN+rVV10", "program": "dft", "energy_above_hull_meV_per_atom": 126, "magnetic_order": "none"}, "notes_on_the_results": {"notes": ["Without the coupling, neither edge is a threefold level that lies clear of the other bands, so no split-off energy is given.", "Spins at the valence edge: the band's two branches lie within 1 meV of each other. Near Γ they part by 2αk, with a linear coefficient α of 0.12 eV Å across [0 0 1] and next to nothing along it. The two branches carry next to no spin.", "Spins at the conduction edge: the band's two branches lie within 1 meV of each other. Near Γ they part by 2αk, with a linear coefficient α of 0.14 eV Å across [0 0 1] and next to nothing along it. The spins circle round the point at right angles to k, in Rashba's pattern. Their component along any one axis makes up at most 50% of their squared length, with each direction of k weighted by its splitting squared. Rashba's pattern makes up 100% of the spins' squared length, with the same weights."]}, "run_times": {"this_property": ["r²SCAN single point, 2 runs (10 atoms): 11 s (36 k-points) and 17 s (147 k-points) on 4 vCPUs (Intel Xeon).", "r²SCAN single point with band energies, 2 runs (10 atoms, 36 k-points): 19 s (bands at 21 k-points) and 42 s (bands at 40 k-points) on 4 vCPUs (Intel Xeon).", "r²SCAN+SOC single point with band energies (10 atoms, 36 k-points, with a search for the band edges over many further k-points): 24 s on 16 vCPUs (AMD EPYC).", "Together these used 12 vCPU-minutes."]}}